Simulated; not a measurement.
{"subject": "A step of wet etching: the Si–H bond of SiF₃–H, attacked in water by H₃O⁺ (hydrolysis), with 3 further water molecules", "context": "The molecule can be a dissolved product of etching. The etchant is met in acid baths. Clusters and etchants are crossed systematically, so this needn't be a workable etch, and one step's rate isn't a film's etch rate.", "cluster_smiles": "F[Si:1](F)(F)[H:2]", "etchant_smiles": "[OH3+:3]", "numbered_atoms": "1 is the centre, 2 leaves it, and 3 or an atom like it attacks. Protons on N, O, S and halogens are free to move, so the names are of the starting forms.", "total_charge": 1, "method": {"search": "A learned potential (OrbMol-v2), with a correction for the solvent that we fitted to DFT, searched at random for the complexes, intermediates and saddles, with protons passing directly or by way of the other molecules. It kept only paths on which the named etchant breaks the named bond, though a water may bind the centre too, and which leave the cluster's other bonds whole. So an attack by another of the molecules, on another bond or on a capping group may be faster. Most of that search ran on a quicker network that we taught to copy the potential, which then refined the lowest. All structures are closed shells, so no path by way of radicals, or of the solid's own electrons and holes, was searched.", "structures_and_vibrations": "B3LYP-D4 in PySCF, in a C-PCM continuum of water with SMD's radii (but at least 2 Å for metals), then converged the lowest candidates, followed each saddle downhill to both its ends by relaxations in short steps, and gave the vibrations, by differences of its forces. Its basis is def2-SVP on H to F, and def2-TZVP on heavier atoms without the main groups' f functions, with diffuse functions on N, chalcogens and halogens. Every structure, vibration and energy here is from DFT or beyond. ", "energies": "Final energies are single points by PySCF, in the def2-TZVPD basis with density fitting, in SMD's continuum of water at 25 °C, with SMD18's radii for Br and I and at least 2 Å for each metal. Elements past Kr have def2's scalar-relativistic core potentials, and there is no other relativity, no spin–orbit coupling and no counterpoise correction. The second continuum is C-PCM, with 1.2 times the van der Waals radii (1.32 Å for H, and at least 2.4 Å for metals) and no surface tensions. The values in a vacuum are on the same structures. There most ions with two or more negative charges don't bind their last electrons, which only the basis holds in. CCSD(T) is a composite estimate of its basis limit in a vacuum, with ωB97M-V's solvation energy added: Hartree–Fock in quadruple zeta, MP2's correlation extrapolated from triple and quadruple zeta (both by PySCF), and Psi4's DLPNO-CCSD(T) less its local MP2 in triple zeta, with its normal cut-offs, but for a tight one on pairs and looser ones on triples. The bases are jun-cc-pV(n+d)Z for H, B to F and Al to Cl, cc-pwCVnZ for the d block, and aug-cc-pwCVnZ less its highest diffuse shell for the heavier p block, with core potentials from Cu on. The d block's outer cores and the heavier p block's d shells are correlated, and other cores are frozen. On 14 small reactions of ours, the local approximation was 0.014 eV (0.6% of their mean size) from canonical CCSD(T) on average, and at most 0.04 eV (3%), and bound every complex a little too weakly.", "charges_and_bond_orders": "Charges, Wiberg's bond orders (both in intrinsic atomic orbitals) and frontier levels are ωB97M-V's in SMD. Atoms are numbered by their lines in that point's own structure, and angles are in degrees.", "free_energies": "A free energy adds to each method's energy the zero-point and thermal terms of a rigid rotor and harmonic oscillator, with Grimme's free-rotor entropy for soft modes, at 1 mol/L. Each state is the lowest arrangement that was found for it, with no symmetry number or entropy of conformers, so values are for one bond. Changes of conformer and of hydrogen bonds, the moves of protons away from an intermediate's centre or within the reactants' and products' complexes, and a metal's uptake of water are all taken to be fast.", "barriers_and_rates": "The barrier is the largest rise in free energy along the path, from the separate reactants, their complex, or any intermediate that is reached before that rise's top. B3LYP-D4, with estimated thermal terms, judges which minima off the path are so reached. But where such a minimum seemed deep enough to raise the barrier, and its way in lay within about 30 kJ/mol of that top, ωB97M-V at 25 °C settles it for all methods. Every method's barrier is along the path that is lowest by ωB97M-V, which needn't be its own lowest. Rates are Eyring's, with no tunnelling or recrossing. The continuum is that of pure water at 25 °C at every temperature, which is a rough stand-in for a hot or concentrated bath, and its own entropy is counted in the energy. Bringing molecules together costs a gas's entropy here, so a barrier from the separate reactants probably grows too fast with temperature, by roughly 15 kJ/mol in 100 K, and these rates give no reliable activation energy."}, "known_errors": "These calculations missed their check against measurements, in every method. On 31 measured rates of molecules in water, ωB97M-V's barriers are 13 kJ/mol (17%) off on average, which is over a hundredfold in rate. It orders 49 of 53 clearly different pairs of molecules' rates rightly, but its differences are about as far off as the measured ones are large. Against 19 etch rates of Si, Ge and their compounds, each taken as one site's barrier, it's 27 kJ/mol (30%) off, and orders only 16 of 21 clear pairs rightly, so it doesn't predict selectivities. Its 22 activation energies are 30 kJ/mol (51%) too low on average. No molecule tested an oxidation, fluoride's attack on Si, or any bond of Si or Ge but Si–O, and nothing tested HfO₂, ZrO₂, a low-k film or any III–V compound but AlN. For Si–Si and Si–H bonds, ωB97M-V's barriers are 4 kJ/mol (5%) off on average against five etch rates of silicon, in baths with no oxidant. H₃O⁺ has to stay beside the bond, and one of its own few waters attacks, so its barrier is probably higher than in a bath. Water's own path also runs in such a bath, so a barrier above water's doesn't mean that this etchant slows the step. In our own tests, three new searches in place of the one, with an earlier and less thorough way of following them up, moved 102 barriers by 4 kJ/mol (6%) on average, 13 of them by over 10, and by at most 26. Converging and vibrating the structures again in a triple-zeta basis on every atom moved 21 smaller cases' barriers by 1.2 kJ/mol (1.4%) on average, and by at most 4. The forces leave out the grid's response. Adding it, on a finer grid, moved 34 structures' free energies by 0.3 kJ/mol on average (0.4% of a typical barrier), and by at most 3.", "separate_reactants": {"about": "The zero of every level is the cluster alone at 1 mol/L, and the etchant together with its waters at 1 mol/L, each in the continuum.", "cluster": {"centre": "Si2", "centre's_charge": 1.9, "centre's_neighbours": [{"atoms": "Si2–H5", "group": "H, which leaves", "length_ang": 1.453, "bond_order": 0.87, "charge": -0.18}, {"atoms": "Si2–F1", "group": "F", "length_ang": 1.59, "bond_order": 0.66, "charge": -0.57, "hydrogen_bonds_accepted": 0, "angle_from_the_leaving_atom": 112}, {"atoms": "Si2–F3", "group": "F", "length_ang": 1.59, "bond_order": 0.66, "charge": -0.57, "hydrogen_bonds_accepted": 0, "angle_from_the_leaving_atom": 112}, {"atoms": "Si2–F4", "group": "F", "length_ang": 1.59, "bond_order": 0.66, "charge": -0.57, "hydrogen_bonds_accepted": 0, "angle_from_the_leaving_atom": 112}], "highest_filled_eV": -13.462, "lowest_empty_eV": 1.014}, "etchant_with_its_waters": {"molecules": "H₃O⁺ + 3 H₂O", "highest_filled_eV": -12.24, "imaginary_modes_counted_as_real_per_cm": ["30i"]}}, "mechanism": "associative: the centre takes a new group, and the bond breaks afterwards", "lowest_path_found": [{"point": "the reactants' complex", "molecules": "SiHF₃ + H₃O⁺ + 3 H₂O", "free_energy_at_25_C_kJ_per_mol": {"ωB97M-V": 35.3, "PBE0-D3(BJ)": 36.4, "r²SCAN-D4": 33.4, "LC-ωPBE-D3(BJ)": 38.9, "CCSD(T)": 37.2, "ωB97M-V in C-PCM": 40.7}, "energy_without_thermal_terms_by_ωB97M-V_kJ_per_mol": -19.2, "centre": "Si2", "centre's_charge": 1.86, "centre's_neighbours": [{"atoms": "Si2–H5", "group": "H, which leaves", "length_ang": 1.449, "bond_order": 0.87, "charge": -0.18}, {"atoms": "Si2–F1", "group": "F", "length_ang": 1.601, "bond_order": 0.64, "charge": -0.58, "hydrogen_bonds_accepted": 0, "angle_from_the_leaving_atom": 108}, {"atoms": "Si2–F3", "group": "F", "length_ang": 1.593, "bond_order": 0.65, "charge": -0.57, "hydrogen_bonds_accepted": 0, "angle_from_the_leaving_atom": 115}, {"atoms": "Si2–F4", "group": "F", "length_ang": 1.594, "bond_order": 0.65, "charge": -0.57, "hydrogen_bonds_accepted": 0, "angle_from_the_leaving_atom": 115}], "imaginary_modes_counted_as_real_per_cm": ["16i"]}, {"point": "saddle 1", "what": "Between the two ends of its descents, Si2–O7 forms, Si2–O8 forms and H11 moves from O7 to O9.", "unstable_mode_per_cm": "100i", "that_mode_mostly_changes": ["Si2–O7", "O7–H11"], "free_energy_at_25_C_kJ_per_mol": {"ωB97M-V": 86.9, "PBE0-D3(BJ)": 95.7, "r²SCAN-D4": 84.6, "LC-ωPBE-D3(BJ)": 90.6, "CCSD(T)": 100.6, "ωB97M-V in C-PCM": 107.2}, "energy_without_thermal_terms_by_ωB97M-V_kJ_per_mol": 18.8, "centre": "Si2", "centre's_charge": 1.75, "centre's_neighbours": [{"atoms": "Si2–H5", "group": "H, which leaves", "length_ang": 1.469, "bond_order": 0.83, "charge": -0.25}, {"atoms": "Si2–F1", "group": "F", "length_ang": 1.655, "bond_order": 0.55, "charge": -0.62, "hydrogen_bonds_accepted": 0, "angle_from_the_leaving_atom": 101}, {"atoms": "Si2–F3", "group": "F", "length_ang": 1.654, "bond_order": 0.55, "charge": -0.62, "hydrogen_bonds_accepted": 0, "angle_from_the_leaving_atom": 101}, {"atoms": "Si2–F4", "group": "F", "length_ang": 1.654, "bond_order": 0.57, "charge": -0.62, "hydrogen_bonds_accepted": 0, "angle_from_the_leaving_atom": 101}, {"atoms": "Si2–O7", "group": "OH₂", "length_ang": 2.278, "bond_order": 0.21, "charge": -0.63, "hydrogen_bonds_accepted": 1, "angle_from_the_leaving_atom": 175}, {"atoms": "Si2–O8", "group": "OH₂", "length_ang": 1.972, "bond_order": 0.35, "charge": -0.67, "hydrogen_bonds_accepted": 0, "angle_from_the_leaving_atom": 93}], "other_changing_bonds": [{"atoms": "O7–H11", "length_ang": 1.39, "bond_order": 0.27}, {"atoms": "O9–H11", "length_ang": 1.083, "bond_order": 0.55}], "other_imaginary_modes_counted_as_real_per_cm": ["54i"]}, {"point": "intermediate 1", "what": "an adduct", "molecules": "SiH₅O₂F₃ + H₃O⁺ + H₂O", "free_energy_at_25_C_kJ_per_mol": {"ωB97M-V": 60.9, "PBE0-D3(BJ)": 69.6, "r²SCAN-D4": 61.2, "LC-ωPBE-D3(BJ)": 64.5, "CCSD(T)": 72.4, "ωB97M-V in C-PCM": 80.1}, "energy_without_thermal_terms_by_ωB97M-V_kJ_per_mol": -15.0, "centre": "Si2", "centre's_charge": 1.74, "centre's_neighbours": [{"atoms": "Si2–H5", "group": "H, which leaves", "length_ang": 1.474, "bond_order": 0.8, "charge": -0.27}, {"atoms": "Si2–F1", "group": "F", "length_ang": 1.712, "bond_order": 0.49, "charge": -0.58, "hydrogen_bonds_accepted": 1, "angle_from_the_leaving_atom": 96}, {"atoms": "Si2–F3", "group": "F", "length_ang": 1.66, "bond_order": 0.54, "charge": -0.63, "hydrogen_bonds_accepted": 0, "angle_from_the_leaving_atom": 166}, {"atoms": "Si2–F4", "group": "F", "length_ang": 1.664, "bond_order": 0.54, "charge": -0.63, "hydrogen_bonds_accepted": 0, "angle_from_the_leaving_atom": 97}, {"atoms": "Si2–O7", "group": "OH₂", "length_ang": 1.961, "bond_order": 0.36, "charge": -0.69, "hydrogen_bonds_accepted": 0, "angle_from_the_leaving_atom": 86}, {"atoms": "Si2–O8", "group": "OH₂", "length_ang": 1.975, "bond_order": 0.35, "charge": -0.67, "hydrogen_bonds_accepted": 0, "angle_from_the_leaving_atom": 86}]}, {"point": "saddle 2", "what": "Between the two ends of its descents, Si2–H5 breaks and H11 moves from O6 to H5.", "unstable_mode_per_cm": "459i", "that_mode_mostly_changes": ["O6–H11"], "free_energy_at_25_C_kJ_per_mol": {"ωB97M-V": 105.3, "PBE0-D3(BJ)": 106.1, "r²SCAN-D4": 88.3, "LC-ωPBE-D3(BJ)": 105.9, "CCSD(T)": 117.0, "ωB97M-V in C-PCM": 117.1}, "energy_without_thermal_terms_by_ωB97M-V_kJ_per_mol": 38.0, "centre": "Si2", "centre's_charge": 1.95, "centre's_neighbours": [{"atoms": "Si2–H5", "group": "H₂, which leaves", "length_ang": 1.707, "bond_order": 0.3, "charge": -0.18}, {"atoms": "Si2–F1", "group": "F", "length_ang": 1.641, "bond_order": 0.56, "charge": -0.62, "hydrogen_bonds_accepted": 0, "angle_from_the_leaving_atom": 89}, {"atoms": "Si2–F3", "group": "F", "length_ang": 1.647, "bond_order": 0.55, "charge": -0.61, "hydrogen_bonds_accepted": 0, "angle_from_the_leaving_atom": 80}, {"atoms": "Si2–F4", "group": "F", "length_ang": 1.638, "bond_order": 0.58, "charge": -0.61, "hydrogen_bonds_accepted": 0, "angle_from_the_leaving_atom": 173}, {"atoms": "Si2–O7", "group": "OH₂", "length_ang": 1.798, "bond_order": 0.47, "charge": -0.69, "hydrogen_bonds_accepted": 0, "angle_from_the_leaving_atom": 90}, {"atoms": "Si2–O8", "group": "OH₂", "length_ang": 1.864, "bond_order": 0.41, "charge": -0.66, "hydrogen_bonds_accepted": 0, "angle_from_the_leaving_atom": 81}], "other_changing_bonds": [{"atoms": "H5–H11", "length_ang": 0.888, "bond_order": 0.54}, {"atoms": "O6–H11", "length_ang": 1.419, "bond_order": 0.26}]}, {"point": "the products' complex", "molecules": "SiHOF₃ + H₃O⁺ + H₂ + 2 H₂O", "energy_without_thermal_terms_by_ωB97M-V_kJ_per_mol": -74.3, "centre": "Si2", "centre's_charge": 2.15, "centre's_neighbours": [{"atoms": "Si2–H5", "group": "H₂, which leaves", "length_ang": 3.437, "bond_order": 0, "charge": 0.01}, {"atoms": "Si2–F1", "group": "F", "length_ang": 1.585, "bond_order": 0.66, "charge": -0.57, "hydrogen_bonds_accepted": 0}, {"atoms": "Si2–F3", "group": "F", "length_ang": 1.587, "bond_order": 0.66, "charge": -0.57, "hydrogen_bonds_accepted": 0}, {"atoms": "Si2–F4", "group": "F", "length_ang": 1.586, "bond_order": 0.66, "charge": -0.57, "hydrogen_bonds_accepted": 0}, {"atoms": "Si2–O7", "group": "OH", "length_ang": 1.588, "bond_order": 0.83, "charge": -0.9, "hydrogen_bonds_accepted": 1}], "imaginary_modes_counted_as_real_per_cm": ["23i"]}], "barrier": {"range_over_the_methods_kJ_per_mol": 28.8, "that_range_as_percent_of_ωB97M-V's_barrier": 27, "by_ωB97M-V_it_runs": "from the separate reactants to saddle 2", "its_parts_by_ωB97M-V_kJ_per_mol": {"energy_in_a_vacuum": 85.5, "the_continuum": -47.5, "zero_point_energy": 8.5, "thermal_enthalpy": -5.9, "minus_T_times_entropy": 64.7}, "the_same_rise_by_the_structures'_B3LYP-D4_kJ_per_mol": 121.7}, "rates": [{"celsius": 25, "barrier_by_ωB97M-V_kJ_per_mol": 105.3, "log10_of_the_rate_per_second_with_1_mol_per_L_of_etchant": {"ωB97M-V": -5.7, "PBE0-D3(BJ)": -5.8, "r²SCAN-D4": -2.7, "LC-ωPBE-D3(BJ)": -5.8, "CCSD(T)": -7.7, "ωB97M-V in C-PCM": -7.7}, "log10_of_the_dilute_rate_constant_from_the_separate_reactants_by_ωB97M-V_L_per_mol_s": -5.7}, {"celsius": 80, "barrier_by_ωB97M-V_kJ_per_mol": 116.5, "log10_of_the_rate_per_second_with_1_mol_per_L_of_etchant": {"ωB97M-V": -4.4, "PBE0-D3(BJ)": -4.5, "r²SCAN-D4": -1.8, "LC-ωPBE-D3(BJ)": -4.5, "CCSD(T)": -6.1, "ωB97M-V in C-PCM": -6.1}}, {"celsius": 160, "barrier_by_ωB97M-V_kJ_per_mol": 132.5, "log10_of_the_rate_per_second_with_1_mol_per_L_of_etchant": {"ωB97M-V": -3.0, "PBE0-D3(BJ)": -3.1, "r²SCAN-D4": -1.0, "LC-ωPBE-D3(BJ)": -3.1, "CCSD(T)": -4.4, "ωB97M-V in C-PCM": -4.5}}], "another_path": {"mechanism": "associative: the centre takes a new group, and the bond breaks afterwards", "points": ["the reactants' complex", {"point": "saddle 3", "what": "Between the two ends of its descents, Si2–O7 forms and H17 moves from O7 to O9.", "unstable_mode_per_cm": "102i", "that_mode_mostly_changes": ["Si2–O7"], "free_energy_at_25_C_kJ_per_mol": {"ωB97M-V": 85.5, "PBE0-D3(BJ)": 90.1, "r²SCAN-D4": 84.7, "LC-ωPBE-D3(BJ)": 91.8, "CCSD(T)": 90.3, "ωB97M-V in C-PCM": 100.0}, "energy_without_thermal_terms_by_ωB97M-V_kJ_per_mol": 27.0, "centre": "Si2", "centre's_charge": 1.84, "centre's_neighbours": [{"atoms": "Si2–H5", "group": "H, which leaves", "length_ang": 1.46, "bond_order": 0.85, "charge": -0.21}, {"atoms": "Si2–F1", "group": "F", "length_ang": 1.595, "bond_order": 0.65, "charge": -0.57, "hydrogen_bonds_accepted": 0, "angle_from_the_leaving_atom": 105}, {"atoms": "Si2–F3", "group": "F", "length_ang": 1.609, "bond_order": 0.62, "charge": -0.56, "hydrogen_bonds_accepted": 1, "angle_from_the_leaving_atom": 104}, {"atoms": "Si2–F4", "group": "F", "length_ang": 1.595, "bond_order": 0.65, "charge": -0.57, "hydrogen_bonds_accepted": 0, "angle_from_the_leaving_atom": 105}, {"atoms": "Si2–O7", "group": "OH₂", "length_ang": 2.507, "bond_order": 0.16, "charge": -0.77, "hydrogen_bonds_accepted": 0, "angle_from_the_leaving_atom": 178}]}, {"point": "intermediate 2", "what": "an adduct", "molecules": "SiH₂OF₃⁻ + 2 H₃O⁺ + H₂O", "free_energy_at_25_C_kJ_per_mol": {"ωB97M-V": 56.0, "PBE0-D3(BJ)": 54.8, "r²SCAN-D4": 49.7, "LC-ωPBE-D3(BJ)": 55.0, "CCSD(T)": 67.5, "ωB97M-V in C-PCM": 78.7}, "energy_without_thermal_terms_by_ωB97M-V_kJ_per_mol": -13.6, "centre": "Si2", "centre's_charge": 1.78, "centre's_neighbours": [{"atoms": "Si2–H5", "group": "H, which leaves", "length_ang": 1.469, "bond_order": 0.83, "charge": -0.24}, {"atoms": "Si2–F1", "group": "F", "length_ang": 1.693, "bond_order": 0.52, "charge": -0.65, "hydrogen_bonds_accepted": 0, "angle_from_the_leaving_atom": 93}, {"atoms": "Si2–F3", "group": "F", "length_ang": 1.768, "bond_order": 0.43, "charge": -0.6, "hydrogen_bonds_accepted": 1, "angle_from_the_leaving_atom": 88}, {"atoms": "Si2–F4", "group": "F", "length_ang": 1.637, "bond_order": 0.6, "charge": -0.6, "hydrogen_bonds_accepted": 0, "angle_from_the_leaving_atom": 120}, {"atoms": "Si2–O7", "group": "OH", "length_ang": 1.691, "bond_order": 0.65, "charge": -0.83, "hydrogen_bonds_accepted": 1, "angle_from_the_leaving_atom": 124}], "imaginary_modes_counted_as_real_per_cm": ["8i"]}, {"point": "saddle 4", "what": "Between the two ends of its descents, Si2–H5 breaks and H13 moves from O9 to H5.", "unstable_mode_per_cm": "542i", "that_mode_mostly_changes": ["O9–H13", "H5–H13"], "free_energy_at_25_C_kJ_per_mol": {"ωB97M-V": 105.9, "PBE0-D3(BJ)": 98.4, "r²SCAN-D4": 85.2, "LC-ωPBE-D3(BJ)": 105.8, "CCSD(T)": 115.5, "ωB97M-V in C-PCM": 118.5}, "energy_without_thermal_terms_by_ωB97M-V_kJ_per_mol": 44.2, "centre": "Si2", "centre's_charge": 2.0, "centre's_neighbours": [{"atoms": "Si2–H5", "group": "H₂, which leaves", "length_ang": 1.716, "bond_order": 0.31, "charge": -0.19}, {"atoms": "Si2–F1", "group": "F", "length_ang": 1.611, "bond_order": 0.62, "charge": -0.58, "hydrogen_bonds_accepted": 0, "angle_from_the_leaving_atom": 88}, {"atoms": "Si2–F3", "group": "F", "length_ang": 1.64, "bond_order": 0.59, "charge": -0.61, "hydrogen_bonds_accepted": 0, "angle_from_the_leaving_atom": 175}, {"atoms": "Si2–F4", "group": "F", "length_ang": 1.613, "bond_order": 0.61, "charge": -0.58, "hydrogen_bonds_accepted": 0, "angle_from_the_leaving_atom": 80}, {"atoms": "Si2–O7", "group": "OH", "length_ang": 1.654, "bond_order": 0.7, "charge": -0.85, "hydrogen_bonds_accepted": 1, "angle_from_the_leaving_atom": 85}], "other_changing_bonds": [{"atoms": "H5–H13", "length_ang": 0.904, "bond_order": 0.52}, {"atoms": "O9–H13", "length_ang": 1.38, "bond_order": 0.28}]}, "the products' complex"], "barrier_at_25_C_kJ_per_mol": {"ωB97M-V": 105.9, "PBE0-D3(BJ)": 98.4, "r²SCAN-D4": 85.2, "LC-ωPBE-D3(BJ)": 105.8, "CCSD(T)": 115.5, "ωB97M-V in C-PCM": 118.5}}, "other_minima": [{"point": "intermediate 3", "what": "an adduct", "molecules": "SiH₃OF₃ + H₃O⁺ + 2 H₂O", "free_energy_at_25_C_kJ_per_mol": {"ωB97M-V": 47.6, "PBE0-D3(BJ)": 48.9, "r²SCAN-D4": 46.2, "LC-ωPBE-D3(BJ)": 49.2, "CCSD(T)": 54.7, "ωB97M-V in C-PCM": 65.4}, "energy_without_thermal_terms_by_ωB97M-V_kJ_per_mol": -23.8, "centre": "Si2", "centre's_charge": 1.8, "centre's_neighbours": [{"atoms": "Si2–H5", "group": "H, which leaves", "length_ang": 1.464, "bond_order": 0.83, "charge": -0.23}, {"atoms": "Si2–F1", "group": "F", "length_ang": 1.664, "bond_order": 0.55, "charge": -0.63, "hydrogen_bonds_accepted": 0, "angle_from_the_leaving_atom": 95}, {"atoms": "Si2–F3", "group": "F", "length_ang": 1.623, "bond_order": 0.61, "charge": -0.6, "hydrogen_bonds_accepted": 0, "angle_from_the_leaving_atom": 124}, {"atoms": "Si2–F4", "group": "F", "length_ang": 1.625, "bond_order": 0.61, "charge": -0.6, "hydrogen_bonds_accepted": 0, "angle_from_the_leaving_atom": 121}, {"atoms": "Si2–O7", "group": "OH₂", "length_ang": 1.935, "bond_order": 0.38, "charge": -0.7, "hydrogen_bonds_accepted": 0, "angle_from_the_leaving_atom": 85}]}], "net_reaction": {"about": "That bond's reaction with the neutral reagent, between separate molecules in the continuum with no explicit water, each at 1 mol/L but for water, which is pure. Against eight measured equilibria, ωB97M-V's net reactions are 28 kJ/mol (109%) too favourable for the four in which HF replaces a borate's OH, and 6 (47%) off on average for the rest.", "smiles": "F[SiH](F)F + O >> O[Si](F)(F)F + [H][H]", "free_energy_at_25_C_kJ_per_mol": {"ωB97M-V": -84.9, "PBE0-D3(BJ)": -79.1, "r²SCAN-D4": -93.1, "LC-ωPBE-D3(BJ)": -80.9, "CCSD(T)": -85.4, "ωB97M-V in C-PCM": -92.8}, "energy_without_thermal_terms_by_ωB97M-V_kJ_per_mol": -71.4}, "other_saddles_or_held_points": {"about": "These are the structures' own B3LYP-D4 energies, with no thermal terms, above the reactants' complex. None is on the paths above.", "list": [{"between": ["the reactants' complex", "intermediate 3"], "is_a_saddle": true, "energy_kJ_per_mol": 4.1, "changing_bonds_ang": ["Si–O 2.50", "O–H 1.22", "O–H 1.20"]}, {"between": ["the products' complex", "intermediate 3"], "is_a_saddle": true, "energy_kJ_per_mol": 83.1, "changing_bonds_ang": ["Si–H 1.72", "H–H 0.91", "O–H 1.08", "O–H 1.36", "O–H 1.38"]}]}, "starts_in_the_search": 8810, "series": ["Si–H, with F or SiH₃ on the centre, in which what changes is the number of SiH₃ groups on the centre", "Si–H, with F or GeH₃ on the centre, in which what changes is the number of GeH₃ groups on the centre", "Si–H, with H or F on the centre, in which what changes is the number of F groups on the centre", "Si–H, with OH or F on the centre, in which what changes is the number of F groups on the centre", "SiF₃–H with each etchant"], "structures_ang": {"the separate cluster": ["F 0.373 0.814 1.287", "Si -0.049 0.029 -0.030", "F 1.242 -0.058 -0.954", "F -0.407 -1.457 0.408", "H -1.159 0.673 -0.711"], "the reactants' complex": ["F -2.317 -0.888 -2.704", "Si -1.903 -0.721 -1.166", "F -0.577 -1.595 -1.031", "F -1.528 0.823 -1.037", "H -3.012 -1.157 -0.342", "O 1.262 0.523 1.072", "O 0.940 2.500 -0.536", "O 2.397 -1.308 -0.325", "O -1.143 -0.405 1.461", "H 1.146 1.333 0.453", "H 0.333 0.174 1.284", "H 1.740 -0.211 0.536", "H 0.072 2.368 -0.953", "H 0.881 3.366 -0.098", "H 1.681 -1.818 -0.740", "H 2.898 -1.954 0.200", "H -1.719 0.202 1.956", "H -1.151 -1.233 1.970"], "saddle 1": ["F -0.984 -2.100 -0.712", "Si -1.338 -0.942 0.416", "F -1.184 0.532 1.149", "F -0.642 -1.774 1.664", "H -2.764 -1.213 0.646", "O 2.065 0.405 2.035", "O 0.818 -0.411 -0.093", "O -1.688 0.160 -1.181", "O 0.973 1.355 -1.817", "H 1.426 0.607 2.738", "H 0.934 0.592 -1.049", "H 2.646 -0.273 2.417", "H 1.316 -0.117 0.745", "H 1.283 -1.198 -0.427", "H -2.230 0.958 -1.051", "H -2.036 -0.306 -1.962", "H 0.049 1.553 -2.070", "H 1.355 2.173 -1.445"], "intermediate 1": ["F -1.500 -0.390 -0.952", "Si -0.200 0.608 -1.446", "F 0.937 -0.541 -1.066", "F -0.290 0.143 -3.041", "H -0.999 1.838 -1.583", "O -1.367 -2.079 0.967", "O 0.055 1.164 0.418", "O 1.364 1.736 -1.874", "O 0.459 -0.851 2.218", "H -0.604 -1.665 1.538", "H -1.472 -1.480 0.164", "H -1.086 -2.960 0.655", "H 1.339 -1.266 2.202", "H -0.643 1.737 0.778", "H 1.253 2.694 -1.745", "H 2.225 1.495 -1.488", "H 0.257 0.473 1.104", "H 0.272 -0.653 3.152"], "saddle 2": ["F -1.189 -0.737 0.341", "Si 0.325 -1.278 0.014", "F 1.812 -1.660 -0.585", "F 0.335 -2.434 1.175", "H 0.380 -0.226 -1.329", "O -0.587 1.862 -1.253", "O 1.029 0.004 1.060", "O -0.416 -2.411 -1.268", "O -0.216 2.188 1.471", "H 0.328 2.920 1.810", "H -0.029 0.558 -1.240", "H -1.524 1.771 -1.497", "H 1.989 0.162 1.030", "H 0.536 0.883 1.282", "H 0.118 -3.149 -1.616", "H -1.336 -2.716 -1.162", "H -0.975 2.119 2.074", "H -0.581 2.146 -0.308"], "the products' complex": ["F 0.818 -0.293 3.438", "Si 1.258 -0.754 1.987", "F 1.288 -2.341 2.005", "F 2.758 -0.282 1.780", "H 2.824 -2.308 -0.649", "O -2.016 1.483 0.908", "O 0.240 -0.142 0.934", "O 0.304 0.009 -1.687", "O -1.812 1.531 -1.560", "H -1.976 1.520 -0.496", "H -2.821 1.042 1.229", "H 2.333 -1.861 -1.021", "H -1.271 0.883 1.138", "H 0.341 -0.149 -0.067", "H 1.099 0.438 -2.047", "H 0.225 -0.836 -2.162", "H -1.011 0.930 -1.726", "H -2.582 1.131 -2.003"], "saddle 3": ["F 0.415 -0.291 3.579", "Si 0.453 -0.922 2.115", "F -0.964 -0.910 1.354", "F 1.664 -0.424 1.203", "H 0.715 -2.342 2.333", "O -1.433 -1.450 -1.349", "O -0.086 1.501 1.761", "O 0.689 -0.399 -2.059", "O 0.175 2.154 -0.881", "H -1.485 -1.313 -0.378", "H -2.186 -0.975 -1.751", "H -0.510 -1.006 -1.690", "H -0.642 2.497 -1.277", "H 0.535 2.076 2.234", "H 0.855 -0.460 -3.016", "H 1.450 -0.825 -1.626", "H -0.004 1.765 0.810", "H 0.361 1.323 -1.364"], "intermediate 2": ["F 1.017 -0.254 3.697", "Si -0.009 -0.512 2.376", "F -1.050 -0.751 0.967", "F 0.715 -1.938 2.028", "H -1.215 -0.492 3.214", "O -0.424 -1.750 -1.247", "O 0.610 0.840 1.571", "O 0.409 0.298 -2.545", "O -0.012 1.962 -0.557", "H -0.695 -1.369 -0.341", "H -1.213 -2.142 -1.666", "H -0.096 -0.971 -1.830", "H -0.962 2.183 -0.544", "H 1.297 1.336 2.044", "H -0.094 0.512 -3.351", "H 1.342 0.243 -2.819", "H 0.230 1.460 0.346", "H 0.150 1.346 -1.343"], "saddle 4": ["F 0.355 2.927 -0.749", "Si 1.254 1.985 0.199", "F 2.683 2.689 -0.190", "F 1.290 2.405 1.756", "H -0.206 1.262 0.738", "O 0.802 -1.869 0.471", "O 1.660 0.450 -0.266", "O -1.614 -2.141 -0.286", "O -1.627 0.530 -0.890", "H 1.112 -0.937 0.188", "H 0.848 -1.920 1.444", "H -0.183 -2.009 0.184", "H -0.740 0.995 0.059", "H 2.550 0.330 -0.641", "H -2.222 -2.428 0.417", "H -1.729 -2.779 -1.012", "H -2.488 0.948 -0.716", "H -1.746 -0.436 -0.705"], "intermediate 3": ["F -3.621 0.530 1.884", "Si -2.073 0.690 1.292", "F -2.401 2.082 0.524", "F -2.187 -0.611 0.326", "H -1.432 0.606 2.606", "O 1.515 -1.024 1.177", "O -0.275 0.944 0.626", "O 0.185 0.723 -2.042", "O 1.477 -1.380 -1.359", "H 1.183 -1.774 1.700", "H 2.371 -0.783 1.568", "H 0.384 0.272 0.944", "H -0.156 0.982 -0.361", "H -0.590 0.563 -2.608", "H 0.989 -0.543 -1.709", "H 0.702 1.416 -2.487", "H 2.373 -1.403 -1.743", "H 1.558 -1.289 -0.337"]}, "run_times": ["search by a learned potential (OrbMol-v2) plus a model of solvation, 2 runs (13 to 18 atoms): 310 to 1,825 s each on 16 vCPUs (AMD EPYC, Intel Xeon).", "convergence of saddles, with the descents to their ends, by B3LYP-D4 in C-PCM water, in PySCF, 6 runs (18 atoms): 263 to 1,201 s each on 4 vCPUs (AMD EPYC).", "relaxation of the lowest candidates by B3LYP-D4 in C-PCM water, in PySCF, 11 runs (2 to 18 atoms): 12 to 589 s each on 4 vCPUs (AMD EPYC).", "vibrations by B3LYP-D4 in C-PCM water, in PySCF, 9 runs (18 atoms): 155 to 437 s each on 16 vCPUs (AMD EPYC, Intel Xeon).", "def2-TZVPD single points in PySCF, in four functionals in SMD water, and in ωB97M-V also in C-PCM and a vacuum, 16 runs (2 to 18 atoms): 5 to 551 s each on 4 vCPUs (AMD EPYC, Intel Xeon).", "search by a learned potential (OrbMol-v2) plus a model of solvation, 4 runs (2 to 6 atoms): 10 to 93 s each on 4 vCPUs (AMD EPYC).", "vibrations by B3LYP-D4 in C-PCM water, in PySCF, 5 runs (2 to 13 atoms): 4 to 149 s each on 4 vCPUs (AMD EPYC, Intel Xeon)."]}